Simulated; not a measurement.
{"formula": "Bi2O3", "space_group": "P2_1/c", "property": "the elastic constants, and the bulk, shear and Young's moduli, in a hybrid", "method": {"name": "small strains in a hybrid, starting from the crystal as relaxed in r²SCAN0", "program": "dft", "run_in": "r²SCAN0", "as_run": ["The DFT code strained the relaxed crystal in r²SCAN0. Its stresses are corrected for a coarse k-mesh by runs of r²SCAN."], "by_quantity": ["bulk modulus: r²SCAN0, Hill's mean"], "in_general": "The crystal is strained slightly along each independent direction, in the hybrid that relaxed it and its own magnetic order. Each cell's atoms are relaxed on a coarse k-mesh, and r²SCAN's change of stress on a fine one corrects for that, except in a magnetic or correlated insulator, or where a strain nearly closes r²SCAN's gap. The moduli are Hill's means at 0 K. The DFT code relaxes the crystal and each strained cell's atoms, and gives the stresses. Our own scripts combine them and fit the constants."}, "notes": ["The DFT code strained the relaxed crystal in r²SCAN0. Its stresses are corrected for a coarse k-mesh by runs of r²SCAN."], "caution": "Some of these results are doubtful; see the notes after them.", "structure": {"cell": {"a": 5.805, "b": 8.327, "c": 7.515, "beta": 113.24}, "sites": [["Bi", "4e", 0.0239, 0.1772, 0.3584], ["Bi", "4e", 0.4565, 0.5398, 0.7226], ["O", "4e", 0.2348, 0.5245, 0.9944], ["O", "4e", 0.2648, 0.5448, 0.37], ["O", "4e", 0.2762, 0.188, 0.2093]], "relaxed_in": "r²SCAN0", "starting_structure": "a measured one from the Crystallography Open Database"}, "values": {"bulk_modulus_in_GPa": 47, "shear_modulus_in_GPa": 29, "Young's_modulus_in_GPa": 73}, "notes_on_the_results": {"notes": ["Elastic constants in GPa (atoms relaxed under strains of about 1%, x along a and y in the plane of a and b): C₁₁ = 112, C₁₂ = 41.7, C₁₃ = 43.0, C₂₂ = 46.7, C₂₃ = 17.7, C₃₃ = 128, C₄₄ = 22.1, C₅₅ = 36.9, C₆₆ = 45.7, C₁₅ = 13.5, C₂₅ = 4.3, C₃₅ = 12.7, C₄₆ = 6.5.", "A polycrystal, by Hill's mean: bulk modulus 47.1 GPa, shear modulus 29.5 GPa, Young's modulus 73.2 GPa, Poisson's ratio 0.24. The crystal is so anisotropic that the mean is only a rough guide, since Reuss's and Voigt's bounds put the bulk modulus between 39.6 and 54.6 GPa.", "Held at the hybrid's lattice and not its own, and with its atoms relaxed, r²SCAN gives a bulk modulus of 53.3 GPa and a shear modulus of 30.2 GPa."]}, "run_times": {"this_calculation": ["r²SCAN relaxation in a fixed cell for the elastic constants, 9 runs (20 atoms, 60 k-points): from 29 s to 52 s (both of those: 7 steps) on 16 vCPUs (AMD EPYC), summing to 6.0 min.", "r²SCAN0 relaxation in a fixed cell for the elastic constants, 8 runs (20 atoms, 12 k-points): from 2.6 min (4 steps) to 5.0 min (6 steps) on 16 vCPUs (AMD EPYC), summing to 31 min.", "r²SCAN single point for the elastic constants, 12 runs (20 atoms): from 5 s (12 k-points) to 13 s (60 k-points) on 4 vCPUs (AMD EPYC), summing to 90 s.", "r²SCAN single point for the elastic constants, 4 runs (20 atoms, 60 k-points): 5 to 9 s each on 16 vCPUs, summing to 29 s.", "Together these used 10 vCPU-hours."]}}